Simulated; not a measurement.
{"formula": "C8H20N6NiS2", "space_group": "P-1", "property": "Bader charges", "method": {"name": "r²SCAN+rVV10, with Bader's analysis of the density", "program": "our DFT code", "known_error": "In our tests on over 100 crystals, our DFT code's and VASP's mean charges of an element differed by 0.01 e in the median, and by about 0.3 e at most, in perchlorates, where our DFT code's match a calculation with all the electrons."}, "notes": ["Sites are numbered by element in the order of the structure's list, and are given only where an element's atoms differ by 0.05 e or more.", "A Bader charge is not an oxidation state: in a salt it's usually smaller, and in an alloy it also counts how the atoms share the space.", "Our own script averages the atoms' charges, and gives any maximum of the density on a bond between two like atoms of a non-metal or metalloid to those atoms."], "caution": "The crystal's structure or ground state is in some doubt; see the notes after the results.", "structure": {"cell": {"a": 5.578, "b": 7.397, "c": 7.882, "alpha": 90.24, "beta": 93.1, "gamma": 95.39}, "sites": [["Ni", "1a", 0, 0, 0], ["C", "2i", 0.1161, 0.1432, 0.684], ["C", "2i", 0.1691, 0.6922, 0.1713], ["C", "2i", 0.3266, 0.6171, 0.6731], ["C", "2i", 0.3606, 0.1275, 0.273], ["N", "2i", 0.0944, 0.8749, 0.2077], ["N", "2i", 0.2914, 0.9619, 0.3159], ["N", "2i", 0.4823, 0.7716, 0.6193], ["H", "2i", 0.0182, 0.6067, 0.112], ["H", "2i", 0.0664, 0.2119, 0.5665], ["H", "2i", 0.1643, 0.0084, 0.6533], ["H", "2i", 0.1618, 0.657, 0.7271], ["H", "2i", 0.2271, 0.6312, 0.2909], ["H", "2i", 0.2683, 0.2194, 0.7517], ["H", "2i", 0.2771, 0.5268, 0.5642], ["H", "2i", 0.3181, 0.7059, 0.087], ["H", "2i", 0.4206, 0.8394, 0.5144], ["H", "2i", 0.4223, 0.5411, 0.769], ["S", "2i", 0.2489, 0.225, 0.0879]], "relaxed_in": "r²SCAN+rVV10", "starting_structure": "a measured one from the Crystallography Open Database"}, "values": {"mean_charges_e": {"Ni": 0.7, "C": 0.49, "N": -0.98, "H": 0.09, "S": -0.24}, "charges_of_unlike_sites_e": {"C1": 0.28, "C2": 0.28, "C3": 0.34, "C4": 1.05, "N1": -0.72, "N2": -0.91, "N3": -1.29, "H1": 0.05, "H2": 0.03, "H3": 0.06, "H4": 0.03, "H5": 0.02, "H6": 0.05, "H7": 0.02, "H8": 0.07, "H9": 0.48, "H10": 0.05}, "mean_basin_volumes_Å3": {"Ni": 14.8, "C": 8.3, "N": 11.5, "H": 6.0, "S": 26.8}}, "ground_state": {"method": "r²SCAN+rVV10", "program": "our DFT code", "energy_above_hull_meV_per_atom": 200, "magnetic_order": "none"}, "notes_on_the_results": {"notes": ["The remaining notes are on the crystal's structure and ground state.", "Its volume ends 6% smaller than in the measured structure from which it began. The calculation leaves out thermal and zero-point expansion.", "In our tests on crystals of molecules, so narrow a gap in r²SCAN+rVV10 was typically 40 to 50% narrower than HSE06's."]}, "run_times": {"this_property": ["Our DFT code, r²SCAN+rVV10 single point with Bader charges (37 atoms, 126 k-points): 18 s on 16 vCPUs (AMD EPYC)."]}}